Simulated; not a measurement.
{"formula": "Ca4Bi2O9", "space_group": "P-3c1", "property": "vacancy", "of": {"defect": "O vacancy", "site": ["O", "12g", 0.0387, 0.3432, 0.9125], "charge": 0}, "method": {"name": "r²SCAN supercell, relaxed in a fixed cell", "program": "dft", "known_error": "In 25 pure metals the vacancy's energy was 0.3 eV from the measured one on average and up to 1.1 eV off, and O's in twelve oxides 0.8 eV and up to 1.9; no alloy or metallic compound was checked, and of magnetic compounds only two oxides, whose O vacancies were 0.3 and 0.9 eV too high."}, "notes": ["It is in a supercell of 90 atoms that repeats every 10.0 Å.", "In the compound the chemical potential of O is at most its element's, and wherever it is lower, the vacancy costs less by as much.", "Only the neutral defect was calculated, though in a crystal with a gap a charged one may cost less.", "An element's sites are numbered in the order in which the structure lists them.", "The values leave out spin–orbit coupling.", "The remaining notes are on the crystal's structure and ground state.", "The gap in r²SCAN is typically 20 to 30% too narrow, by our tests."], "values": {"formation_energy_with_its_atom_put_in_its_element_eV": 2.02, "the_same_with_no_atom_moved_eV": 3.15, "element_as": "O₂ molecules", "change_of_net_moment_muB": 0.0}, "structure": {"cell": {"a": 5.753, "c": 15.122}, "sites": [["Ca", "4d", "1/3", "2/3", 0.0227], ["Ca", "4d", "1/3", "2/3", 0.3075], ["Bi", "4c", 0, 0, 0.1451], ["O", "6f", 0.2689, 0, 0.25], ["O", "12g", 0.0387, 0.3432, 0.9125]], "relaxed_in": "r²SCAN", "starting_structure": "a calculated one from the Alexandria database"}, "ground_state": {"method": "r²SCAN", "program": "dft", "energy_above_hull_meV_per_atom": 7, "magnetic_order": "none"}, "notes_on_the_results": {"notes": ["Of the sites that DFT relaxed, the cheapest is O2.", "Relaxing moves the nearest atoms: 1 Bi by 0.05 Å inwards; 3 Ca by 0.18 Å outwards on average.", "The crystal's gap in r²SCAN is 2.09 eV, and the vacancy leaves 2.0 electrons in it, about 0.8 eV above the valence band. Further filled levels lie up to about 0.2 eV above the valence band.", "A learned potential (PET-OMat) gave DFT its first guesses, and found no other low minimum by pushing the atoms around this vacancy. Also relaxed: O1, 1.11 eV higher (its largest move is Bi's 0.19 Å and its highest filled level lies about 1.8 eV above the valence band).", "The remaining notes are on the crystal's structure and ground state.", "The crystal lies 7 meV per atom above another structure of this formula, one built by analogy with a form of Ca₄Nb₂O₉, in space group P2_1/c."]}, "run_times": {"this_property": ["The learned potential PET-OMat, relaxations of a supercell with a vacancy (89 atoms, 2 defect positions): 67 s on 16 vCPUs (AMD EPYC).", "r²SCAN relaxation in a fixed cell, 3 runs (2×2×2 k-mesh): from 42 s (90 atoms, 6 steps) to 66 s (89 atoms, 8 steps) on 16 vCPUs (AMD EPYC), summing to 2.5 min.", "r²SCAN single point, 7 runs (89 atoms): from 24 s (2×2×2 k-mesh) to 79 s (18 k-points) on 16 vCPUs (AMD EPYC), summing to 6.1 min.", "r²SCAN single point, 2 runs (30 atoms): 15 s (24 k-points) and 20 s (54 k-points) on 4 vCPUs (AMD EPYC).", "Together these used 2.6 vCPU-hours.", "Its runs, timed or not, include those on the perfect crystal, but not any shared ones behind its element's energy."]}}